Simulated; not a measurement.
{"formula": "InGaN2", "space_group": "I-42d", "property": "self-trapping of a carrier as a small polaron", "of": {"carrier": "hole"}, "method": {"name": "r²SCAN supercell at one k-point, searched from several distortions in PBEsol, with the carrier's self-interaction avoided by taking its energy from an orbital of the distorted, neutral cell and its forces from a run with a twentieth of it", "program": "VASP 6.6.1, with our DFT code for the permittivities", "known_error": "In 34 cases in oxides and halides, of which only three were free holes, it agreed with measurement on whether a carrier traps itself."}, "notes": ["A starting distortion around a single atom was calculated for N, and for no other element."], "structure": {"cell": {"a": 4.771, "c": 9.364}, "sites": [["In", "4a", 0, 0, 0], ["Ga", "4b", 0, 0, 0.5], ["N", "8d", 0.2863, 0.25, 0.125]], "relaxed_in": "r²SCAN", "starting_structure": "a calculated one from the Alexandria database"}, "values": {"trapping_energy_eV": 0.0}, "ground_state": {"method": "r²SCAN", "program": "our DFT code", "energy_above_hull_meV_per_atom": 33, "magnetic_order": "none"}, "notes_on_the_results": {"notes": ["The supercell has 64 atoms, and its images lie 9.5 Å apart. In that cell, at one mean-value k-point, away from Γ, VASP relaxed one starting distortion with PBEsol, in which it never bound the hole, and then that one with r²SCAN. In r²SCAN, at that k-point, the undistorted cell's highest filled orbital is 76% on N, 13% on Ga and 11% on In, counting only what lies within spheres about the atoms.", "No self-trapped hole was found. From the likeliest starting structure it spread too far to count as localised in both functionals, even when the forces that it exerts on the atoms were artificially increased. So the trapping energy is given as 0. A large polaron, wider than the cell, isn't ruled out.", "The remaining notes are on the crystal's structure and ground state.", "At its size, the gap in r²SCAN is typically 20 to 40% too narrow, by our tests, and can be under half the real one."]}, "run_times": {"this_property": ["Our DFT code, r²SCAN single point (8 atoms, 5×5×5 k-mesh): 7 s on 4 vCPUs (AMD EPYC).", "Our DFT code, r²SCAN DFPT Γ-point phonons, permittivity and Born charges with their ground state (8 atoms, 400 k-points, further k-points of its own for the field's response): 30 s on 16 vCPUs (AMD EPYC).", "pydefect, finite-size charge corrections: 3 s on 4 vCPUs (AMD EPYC)."]}}